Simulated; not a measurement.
{"formula": "Sc3PdSe", "space_group": "Cmcm", "property": "relaxed structure and formation energy", "method": {"name": "r²SCAN", "program": "dft", "known_error": "On compounds other than oxides and halides in our tests, it missed measured formation enthalpies by 0.06 eV per atom and volumes by 1.6% on average. Its competing phases and elements may have used any of our builds. Put on one zero, their energies agreed within 0.13 meV per atom in nine of ten, but about one magnetic run in fifty ended in another state."}, "notes": ["A learned potential took the relaxation's first steps, and DFT finished it. No distortion of lower symmetry was looked for, except any that an order of spins or orbitals brings, so the crystal may be unstable against one.", "The hull is built from a list of measured and predicted phases of these elements, in the same method. Most of those were relaxed by a learned potential and then loosely by DFT, which in a few left the potential's cell as it was.", "In our tests the cohesive energies of 22 transition metals missed by 0.4 eV per atom on average, and a compound carries its elements' errors in proportion.", "The states at the Fermi level are averaged over about 0.1 eV.", "A label such as Sc1 counts that element's sites, in the structure's order.", "The formation energy is relative to hcp Sc (ferromagnetic in r²SCAN, unlike the real metal; the moments lower that metal by about 40 meV per Sc atom), fcc Pd (ferromagnetic in r²SCAN, unlike the real metal; the moments lower that metal by about 10 meV per Pd atom) and trigonal Se.", "Our list of phases has no other structure of this formula, so none was compared."], "values": {"formation_energy_eV_per_atom": -1.048, "energy_above_hull_meV_per_atom": 84, "cohesive_energy_eV_per_atom": 4.79, "band_gap_eV": 0.0, "states_at_fermi_level_per_eV_per_atom": 0.59, "unenhanced_sommerfeld_coefficient_mJ_per_K2_per_mol_of_atoms": 1.39, "density_g_per_cm3": 5.0, "volume_Å3_per_atom": 21.28, "magnetic_order": "none", "dimensions_of_bonding": 3, "is_polar": false, "nearest_neighbours_Å": {"Sc–Se": 2.64, "Sc–Pd": 2.69}, "neighbours": {"Sc1": "2 Se at 2.64 Å, 2 Pd at 2.69 Å and 8 Sc (2 at 3.60, 2 at 3.63 and 4 at 3.70 Å)", "Sc2": "2 Se at 2.69 Å, 3 Pd (2 at 2.74 and 1 at 3.44 Å) and 8 Sc at 3.34 to 3.70 Å", "Pd": "8 Sc (2 at 2.69, 4 at 2.74 and 2 at 3.44 Å)", "Se": "6 Sc (2 at 2.64 and 4 at 2.69 Å) [SeSc₆ octahedron, angles 84 to 96°]"}, "shortest_distances_of_other_pairs_Å": {"Pd–Pd": 3.6}, "lowest_mixture_of_other_formulas": [{"formula": "Sc2Pd", "space_group": "Fd-3m", "share_of_atoms": 0.6, "formation_energy_eV_per_atom": -0.662, "structure_is_from": "the Materials Project"}, {"formula": "ScSe", "space_group": "P6_3/mmc", "share_of_atoms": 0.4, "formation_energy_eV_per_atom": -1.836, "structure_is_by_analogy": true}], "energy_above_that_mixture_meV_per_atom": 84}, "structure": {"cell": {"a": 3.597, "b": 11.993, "c": 9.863}, "sites": [["Sc", "4c", 0, 0.078, 0.25], ["Sc", "8f", 0, 0.347, 0.0804], ["Pd", "4c", 0, 0.745, 0.25], ["Se", "4a", 0, 0, 0]], "relaxed_in": "r²SCAN", "before_relaxation": {"source": "a calculated one from the Open Quantum Materials Database", "space_group": "Cmcm", "cell": {"a": 3.597, "b": 12.068, "c": 9.837}, "sites": [["Sc", "4c", 0, 0.0778, 0.25], ["Sc", "8f", 0, 0.3465, 0.0783], ["Pd", "4c", 0, 0.7461, 0.25], ["Se", "4a", 0, 0, 0]]}}, "notes_on_the_results": {"notes": ["The ScSe in the mixture lies 33 meV per atom below a measured form, which is in space group Fm-3m (COD 1537916).", "No lower state came from starting with parallel or opposed spins. The first, coarse run had moments, which died in the relaxation."]}, "run_times": {"relaxation_and_ground_state": ["The learned potential PET-MAD, first guess at the structure, which DFT may not use (10 atoms): 10 s on 4 vCPUs (AMD EPYC).", "r²SCAN single point, 10 runs (10 atoms): from 22 s (180 k-points, light settings) to 2.0 min (180 k-points, spin-polarised, light settings) on 4 vCPUs (Intel Xeon), summing to 9.5 min.", "r²SCAN single point, 3 runs (spin-polarised, light settings): from 17 s (20 atoms, 90 k-points) to 81 s (20 atoms, 96 k-points) on 16 vCPUs, summing to 2.0 min.", "r²SCAN relaxation (10 atoms, 180 k-points, spin-polarised, 6 steps): 32 s on 16 vCPUs (AMD EPYC).", "r²SCAN single point with band energies (10 atoms, 288 k-points, bands at 187 k-points): 24 s on 16 vCPUs (Intel Xeon).", "Together these used 86 vCPU-minutes."]}}